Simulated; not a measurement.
{"formula": "TiMn6Al5", "space_group": "Immm", "property": "Bader charges", "method": {"name": "r²SCAN, with Bader's analysis of the density", "program": "our DFT code", "known_error": "In our tests on over 100 crystals, our DFT code's and VASP's mean charges of an element differed by 0.01 e in the median, and by about 0.3 e at most, in perchlorates, where our DFT code's match a calculation with all the electrons."}, "notes": ["Sites are numbered by element in the order of the structure's list, and are given only where an element's atoms differ by 0.05 e or more.", "A Bader charge is not an oxidation state: in a salt it's usually smaller, and in an alloy it also counts how the atoms share the space.", "Our own script averages the atoms' charges, and gives any maximum of the density on a bond between two like atoms of a non-metal or metalloid to those atoms.", "Electrons between the atoms, as in an electride, count as an atom's unless the density has a maximum there.", "The remaining notes are on the crystal's structure and ground state.", "r²SCAN can give a metal moments that are too large, or that the real one lacks, and can choose the wrong order.", "r²SCAN's large moments on Mn made several metals' volumes over 5% too large in our tests."], "structure": {"cell": {"a": 4.315, "b": 6.124, "c": 12.936}, "sites": [["Ti", "2a", 0, 0, 0], ["Mn", "4h", 0, 0.2464, 0.5], ["Mn", "8l", 0, 0.2511, 0.1676], ["Al", "2d", 0.5, 0, 0.5], ["Al", "4i", 0, 0, 0.3328], ["Al", "4j", 0.5, 0, 0.1623]], "relaxed_in": "r²SCAN", "starting_structure": "a calculated one from the Alexandria database"}, "values": {"mean_charges_e": {"Ti": 1.06, "Mn": -0.53, "Al": 0.43}, "charges_of_unlike_sites_e": {"Mn1": -0.57, "Mn2": -0.51}, "mean_basin_volumes_Å3": {"Ti": 10.8, "Mn": 16.2, "Al": 12.6}}, "ground_state": {"method": "r²SCAN", "program": "our DFT code", "energy_above_hull_meV_per_atom": 17, "magnetic_order": "ferrimagnetic"}, "run_times": {"this_property": ["Our DFT code, r²SCAN single point with Bader charges (12 atoms, 540 k-points, spin-polarised): 42 s on 16 vCPUs (AMD EPYC)."]}}